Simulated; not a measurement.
{"formula": "RbTlSnI4", "space_group": "I4mm", "property": "refractive index and optical absorption", "method": {"name": "r²SCAN+rVV10 by independent particles, moved to HSE06's gap, without excitons, local fields, phonons or spin–orbit coupling", "program": "dft", "known_error": "In our tests on 54 crystals with direct gaps over 1.2 eV, it missed the refractive index measured below the gap by 3% on average, while Abbe numbers were about a quarter too high, and absorption near the edge was often only half the measured."}, "notes": ["If p, d or f levels of Tl and I form a band edge, spin–orbit coupling mixes them, which can shrink the spread between polarisations.", "The onsets share the error of HSE06's gap. In our tests on ten halides of Tl or Pb, HSE06 without spin–orbit coupling missed the measured gap by 0.3 eV on average, either way.", "If this is a halide perovskite, its gap with the coupling is far too narrow: in our tests by 0.5 eV with germanium, and in static cubic cells by 1.1 to 2.1 with tin and 1.5 with lead.", "Coordinates of k are in the reciprocal axes of the conventional cell.", "The remaining notes are on the crystal's structure and ground state.", "Without spin–orbit coupling, the gap in r²SCAN+rVV10 of a halide of Tl or Pb is typically about 10% too narrow.", "With spin–orbit coupling a gap in r²SCAN+rVV10 is usually too narrow, so it needn't be nearer the real one than the gap without."], "caution": "Some of these results are doubtful; see the notes after them.", "values": {"refractive_index_at_long_wavelengths": 2.55, "electronic_permittivity": 6.51, "refractive_index_at_589_nm": 2.61, "refractive_index_at_589_nm_by_polarisation": {"across c": 2.68, "along c": 2.56}, "birefringence_at_long_wavelengths": 0.358, "birefringence_at_589_nm": 0.117, "abbe_number": null, "onset_of_direct_absorption_at_1_per_μm_eV": 1.14, "onset_above_band_gap_eV": 0.01, "onset_of_direct_absorption_at_10_per_μm_eV": 1.82, "direct_absorption_at_589_nm_per_μm": 13, "efficiency_of_an_ideal_solar_cell_0.5_μm_thick_by_direct_absorption_percent": 33.0}, "structure": {"cell": {"a": 6.074, "c": 17.765}, "sites": [["Rb", "2a", 0, 0, 0], ["Tl", "2a", 0, 0, 0.2678], ["Sn", "2a", 0, 0, 0.6332], ["I", "2a", 0, 0, 0.4501], ["I", "2a", 0, 0, 0.8027], ["I", "4b", 0, 0.5, 0.133]], "relaxed_in": "r²SCAN+rVV10", "starting_structure": "a calculated one from the Alexandria database"}, "ground_state": {"method": "r²SCAN+rVV10", "program": "dft", "energy_above_hull_meV_per_atom": 94, "magnetic_order": "none"}, "notes_on_the_results": {"notes": ["Every transition is moved up by 0.23 eV, which makes the least direct gap 1.14 eV, as in HSE06. That is also its band gap, to within 0.02 eV.", "The transition across r²SCAN+rVV10's least direct gap, at the zone-boundary point k = (0.5, 0.5, 0), is allowed: its Kane energy 2|p|²/m is 4.66 eV, as a mean over polarisations (7.0 across c and 0.00 along c). Another strong transition lies only 0.09 eV higher, and isn't counted.", "Some polarisation reaches 1 per μm at 1.14 eV, and at 2.39 eV all of them do, a spread of 1.25 eV. By axis, it is first reached at 1.14 eV across c and 2.39 eV along c.", "Up to 8 eV, the mean ε₂, smoothed by 0.1 eV, has peaks of 5.4 at 2.5 eV, 6.2 at 3.8 eV, 7.0 at 4.8 eV and 3.9 at 7.2 eV.", "Light of 589 nm lies above the direct gap, so the index there is the real part of a complex one, which we haven't tested and which can change fast with the wavelength. The mean index doesn't rise from 656 nm to 486, where it is 2.58 and 2.12, so it has no Abbe number.", "Sunlight (AM1.5G) offers 43.4 mA/cm² above the band gap of 1.13 eV, of which a film 500 nm thick on a mirror, with no reflection at its front, absorbs 42.8. With only the radiative loss of a perfect absorber with that gap, a film's efficiency would be 33.0%.", "Spin–orbit coupling, which is left out, narrows the least direct gap by 0.22 eV, and may move the onsets by as much."]}, "run_times": {"this_property": ["HSE06 single point with band energies (7 atoms, 75 k-points, bands at 3 k-points): 54 s on 16 vCPUs (Intel Xeon).", "r²SCAN+rVV10 single point with independent-particle optics (7 atoms, 75 k-points, 106 bands, k·p interpolation between the k-points): 84 s on 4 vCPUs (Intel Xeon).", "r²SCAN+rVV10 single point with independent-particle optics (7 atoms, 75 k-points, 1 k-point for the optics, 14 empty bands): 53 s on 4 vCPUs (Intel Xeon).", "Together these used 24 vCPU-minutes."]}}